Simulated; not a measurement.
{"formula": "La2Rh2Au", "space_group": "P4/mbm", "property": "orbital make-up of the electronic states", "method": {"name": "r²SCAN, with Löwdin's projections of the states", "program": "our DFT code", "known_error": "In our tests on 61 crystals, our DFT code and VASP agreed within 0.05 eV on a centre and 1 point on a share nine times in ten, but another choice of orbitals often changes a share by 10 to 60% of itself, and typically moves a centre by 0.1 eV, or by 0.3 for an early metal's d and 0.7 for a metal's p."}, "notes": ["Our DFT code projects the states on free atoms' orbitals, made orthogonal by Löwdin's method, and our own script averages over energy, so counts and shares are approximate.", "A shell's centre is the mean energy of the middle 80% of its filled states, over all its element's atoms, and its marks are the means around their 10% and 90% points. Its count includes its share of the bonds, so a formally empty shell has one too.", "Energies are from the Fermi level, and states are counted down to −12 eV, or −17 for La 5d. A shell may have gaps between its marks, so its centre is a mean and needn't be a level. Weight in a distant band can pull a mark far out, and the centre too.", "Densities of states are of both spins, and are converged to about 5%, except beside narrow peaks and in dips. Those at the Fermi level are averaged over about 0.1 eV, so beside a steep edge they take in its tail.", "The rest of the states lies in shells that aren't named, such as most elements' outer s, or in no orbital, as between the atoms. Most metals' empty p shells aren't projected on, so their neighbours' counts and shares take in part of that weight.", "The d shell of La is wide enough to take in part of the neighbours' states, so its weight in the filled states and at the Fermi level can be too high.", "The f shell of La is empty in the free atom, so its count is mixed in from other states, and its weight in the filled states and at the Fermi level depends much on the projection.", "These states are calculated without spin–orbit coupling, which would split Au 5d."], "caution": "The crystal's structure or ground state is in some doubt; see the notes after the results.", "structure": {"cell": {"a": 7.555, "c": 3.903}, "sites": [["La", "4g", 0.1758, 0.6758, 0], ["Rh", "4h", 0.3664, 0.8664, 0.5], ["Au", "2b", 0, 0, 0.5]], "relaxed_in": "r²SCAN", "starting_structure": "a calculated one from the Alexandria database"}, "values": {"filled_shells": {"La 5d": {"electrons_per_atom": 2.1, "centre_eV": -2.63, "lower_mark_eV": -4.9, "upper_mark_eV": -0.6}, "La 4f": {"electrons_per_atom": 0.2, "centre_eV": -2.01, "lower_mark_eV": -3.9, "upper_mark_eV": -0.6}, "Rh 4d": {"electrons_per_atom": 8.4, "centre_eV": -2.21, "lower_mark_eV": -3.6, "upper_mark_eV": -1.1}, "Au 5d": {"electrons_per_atom": 9.6, "centre_eV": -4.66, "lower_mark_eV": -5.0, "upper_mark_eV": -3.4}}, "states_at_the_fermi_level_per_eV_per_atom": 0.62, "mean_states_per_eV_per_atom_in_ranges_from_the_fermi_level": {"−1.5 to 0 eV": 0.74, "−0.3 to 0 eV": 0.46, "0 to 0.3 eV": 0.63, "0 to 1.5 eV": 0.7}, "shares_at_the_fermi_level_percent": {"La 5d": 44, "Rh 4d": 27, "La 4f": 5, "Au 5d": 3, "the rest": 22}, "states_at_the_fermi_level_per_eV_per_atom_of_its_element": {"La 5d": 0.69, "La 4f": 0.07, "Rh 4d": 0.41, "Au 5d": 0.094}}, "ground_state": {"method": "r²SCAN", "program": "our DFT code", "energy_above_hull_meV_per_atom": 27, "magnetic_order": "none"}, "notes_on_the_results": {"notes": ["Within 1.5 eV of the Fermi level the density of states, per eV and atom and averaged over about 0.1 eV, is highest (1.58) at the lower end of that range. Within 1.5 eV of the Fermi level it is lowest (0.33) at −0.45 eV.", "The remaining notes are on the crystal's structure and ground state.", "Another structure of this formula, one from Alexandria in space group Cmmm, lies 19 meV per atom below the crystal."]}, "run_times": {"this_property": ["Our DFT code, r²SCAN single point with density of states (10 atoms, 225 k-points, 1,377-point k-mesh for the density of states): 23 s on 16 vCPUs (AMD EPYC)."]}}